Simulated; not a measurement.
{"material": "amorphous Si₆₁Al₃₉ oxide", "family": "silicate glasses and oxynitrides", "design": {"base": "Al", "second": "Si", "second_percent": 61, "third": null, "third_percent": 0, "fourth": null, "fourth_percent": 0, "nitrogen": 0}, "nominal_atomic_percent": {"Al": 13.9, "O": 64.35, "Si": 21.75}, "method": "One cell of this glass, which learned potentials quenched from the melt and DFT then relaxed. One cell's values scatter about the glass's. Springs kept the hot anions from pairing. So fast a quench leaves more disorder than a real glass has, and the composition may really crystallise or unmix. VASP then calculated the cells in r²SCAN+rVV10 at one k-point, without spin. A learned potential proposes how the ions follow a strain or a field, and directions in which it slides are pinned. That can leave one cell's modulus a fifth too high. The moduli are Voigt's averages, an upper bound. Neighbours are counted within 1.32 times the cation's usual distance to its three nearest anions, and their means are over the cations. The mean bond length averages each kind of bond's median. The formation energy is from the elements' crystals and molecules, with no correction. The electrons' responses are plain r²SCAN's. The spectrum is of independent electrons on a finer mesh, with the empty bands raised by HSE06's shift. Tauc's line is fitted where α is 30,000 to 200,000 per cm, and no gap is given where it ends well below the cells' lowest transitions. The index is at 633 nm, from ε∞ in a finite field, with that spectrum's dispersion.", "check_against_measurements": {"summary": "Against measurements on dense films and bulk glasses of oxides and oxynitrides, this method's mean error, and its root-mean-square error in a change, were: density 1% low and 5% (45 cases); Young's modulus 18% low and 21% (29 cases); index 1% high and 3% (34 cases); dielectric constant κ 3% low and 37% (76 cases); Tauc gap 13% low and 23% (31 cases, and 1 with no value). Over amorphous materials of all sorts, they were 1% high and 2% for 50 bond lengths, and 1% high and 13% for 53 coordination numbers. No formation energy or thermal conductivity was compared.", "properties": {"density": {"bar": "met", "least_change_taken_as_resolved": "12%"}, "Young's modulus": {"bar": "missed, with an error in a change of 21% (23% among films), against a bar of 11% and 64% for predicting no change", "least_change_taken_as_resolved": "26%"}, "refractive index": {"bar": "missed, with an error in a change of 4.1% among films, against a bar of 3.5% and 19% for predicting no change", "least_change_taken_as_resolved": "7%"}, "dielectric constant κ": {"bar": "missed, with an error in a change of 37% (45% among films), against a bar of 15% and 90% for predicting no change", "least_change_taken_as_resolved": "57%"}, "Tauc gap": {"bar": "missed, with an error in a change of 23%, against a bar of 9% and 39% for predicting no change", "least_change_taken_as_resolved": "26%"}, "mean bond length": {"bar": "missed, with an error in a change of 2.7% among films, against a bar of 2% and 22% for predicting no change", "least_change_taken_as_resolved": "4%"}, "mean coordination number": {"bar": "missed, with an error in a change of 13% (15% among films), against a bar of 10% and 69% for predicting no change", "least_change_taken_as_resolved": "17%"}}}, "atoms_in_the_cell": {"Al": 14, "O": 65, "Si": 22}, "density_g_per_cm3": 2.321, "youngs_modulus_gpa": 82.321, "mean_coordination": 4.028, "mean_bond_length_angstrom": 1.672, "formation_energy_ev_per_atom": -2.98, "static_dielectric_constant": 4.496, "refractive_index": 1.497, "tauc_gap_ev": 6.446, "bulk_modulus_gpa": 56.02, "shear_modulus_gpa": 32.795, "electronic_dielectric_constant": 2.214, "hse06_gap_between_levels_at_gamma_ev": 5.853, "failures": [], "structure_from_the_learned_potential": {"cubic_cell_side_angstrom": 11.326, "positions_angstrom": {"Al": [[4.215, 3.684, 8.288], [11.296, 1.412, 5.442], [11.27, 1.805, 1.51], [0.148, 8.928, 9.574], [2.584, 9.144, 1.557], [6.729, 3.257, 4.571], [8.94, 4.55, 4.697], [3.24, 5.975, 6.605], [5.123, 9.444, 8.876], [6.396, 5.333, 6.717], [8.719, 1.02, 0.461], [8.271, 1.653, 2.902], [5.448, 9.549, 1.127], [4.473, 3.625, 2.215]], "O": [[7.125, 4.236, 7.837], [6.088, 0.829, 10.629], [4.719, 2.451, 1.008], [8.436, 8.522, 7.348], [6.805, 9.116, 2.066], [2.478, 10.124, 2.958], [6.887, 10.326, 8.751], [0.592, 11.296, 4.578], [7.799, 10.889, 6.382], [3.955, 4.235, 9.958], [9.672, 5.818, 3.841], [9.614, 3.793, 8.745], [5.752, 9.287, 7.04], [2.246, 5.334, 5.319], [3.017, 6.592, 10.711], [0.654, 2.792, 4.478], [9.782, 4.025, 6.09], [0.689, 1.662, 6.963], [2.807, 3.219, 7.461], [2.843, 3.735, 3.164], [5.877, 9.554, 10.715], [6.471, 7.003, 6.452], [9.576, 1.258, 5.452], [7.93, 1.76, 8.441], [7.226, 1.482, 1.456], [1.97, 8.573, 9.476], [8.953, 2.401, 10.823], [3.466, 6.353, 3.27], [11.159, 3.504, 1.536], [10.245, 7.873, 5.434], [6.045, 6.734, 2.692], [4.677, 4.99, 7.078], [7.038, 2.156, 6.061], [10.875, 8.582, 8.028], [11.056, 6.093, 0.744], [8.303, 3.198, 3.687], [9.678, 1.155, 1.98], [1.339, 2.173, 9.37], [10.37, 7.997, 2.553], [3.874, 7.53, 6.059], [5.411, 3.403, 3.572], [7.434, 0.689, 4.052], [5.718, 8.634, 4.483], [5.336, 2.365, 8.136], [0.995, 10.737, 9.516], [8.163, 7.941, 3.971], [7.205, 4.792, 5.237], [2.793, 10.121, 0.129], [3.757, 10.529, 8.991], [0.108, 0.92, 0.054], [4.388, 5.264, 1.182], [8.35, 10.844, 10.987], [10.293, 1.102, 9.019], [2.907, 1.213, 4.262], [4.214, 8.208, 1.515], [1.008, 5.458, 2.871], [9.893, 6.21, 7.526], [4.482, 7.861, 8.997], [10.841, 8.536, 11.129], [1.417, 7.939, 1.493], [0.508, 4.26, 7.734], [1.972, 4.52, 0.539], [2.435, 6.337, 8.108], [1.41, 1.358, 2.461], [5.064, 11.184, 1.516]], "Si": [[3.025, 7.263, 9.235], [5.367, 8.022, 5.948], [6.824, 2.672, 7.714], [7.37, 9.692, 7.292], [4.543, 6.69, 2.139], [3.291, 5.063, 11.116], [2.316, 5.322, 3.76], [6.915, 10.797, 10.327], [11.2, 7.681, 1.156], [0.588, 4.886, 1.386], [1.864, 0.061, 3.641], [1.969, 2.423, 3.694], [8.053, 0.874, 5.514], [1.323, 2.842, 7.826], [2.524, 10.125, 9.894], [9.224, 2.328, 9.256], [10.271, 4.604, 7.493], [9.692, 7.405, 3.931], [6.738, 8.134, 3.31], [0.364, 0.979, 9.814], [9.9, 7.769, 7.039], [5.68, 1.184, 0.868]]}}, "structure_relaxed_by_dft": {"cubic_cell_side_angstrom": 11.335, "positions_angstrom": {"Al": [[4.218, 3.686, 8.296], [11.304, 1.409, 5.454], [11.276, 1.801, 1.518], [0.156, 8.944, 9.583], [2.59, 9.143, 1.557], [6.728, 3.256, 4.573], [8.936, 4.555, 4.7], [3.241, 5.99, 6.614], [5.13, 9.454, 8.887], [6.395, 5.337, 6.72], [8.719, 1.031, 0.459], [8.263, 1.664, 2.896], [5.456, 9.554, 1.127], [4.469, 3.628, 2.214]], "O": [[7.134, 4.245, 7.837], [6.091, 0.834, 10.628], [4.709, 2.454, 1.004], [8.452, 8.539, 7.349], [6.811, 9.115, 2.061], [2.493, 10.128, 2.96], [6.899, 10.334, 8.76], [0.613, 11.309, 4.599], [7.784, 10.899, 6.38], [3.965, 4.249, 9.96], [9.672, 5.82, 3.844], [9.63, 3.79, 8.745], [5.76, 9.287, 7.056], [2.263, 5.328, 5.327], [3.021, 6.603, 10.727], [0.67, 2.791, 4.505], [9.78, 4.025, 6.09], [0.671, 1.661, 6.985], [2.812, 3.204, 7.476], [2.842, 3.738, 3.163], [5.875, 9.566, 10.721], [6.48, 7.005, 6.447], [9.585, 1.245, 5.467], [7.942, 1.762, 8.435], [7.223, 1.492, 1.451], [1.968, 8.583, 9.486], [8.94, 2.409, 10.825], [3.468, 6.348, 3.265], [11.183, 3.502, 1.536], [10.258, 7.881, 5.438], [6.045, 6.734, 2.713], [4.676, 4.997, 7.086], [7.051, 2.165, 6.064], [10.893, 8.583, 8.039], [11.067, 6.097, 0.741], [8.304, 3.204, 3.688], [9.673, 1.172, 1.977], [1.327, 2.182, 9.385], [10.385, 7.998, 2.555], [3.881, 7.534, 6.058], [5.41, 3.391, 3.568], [7.432, 0.707, 4.053], [5.733, 8.651, 4.489], [5.346, 2.371, 8.145], [0.994, 10.747, 9.531], [8.174, 7.945, 3.975], [7.202, 4.792, 5.241], [2.796, 10.118, 0.129], [3.762, 10.54, 8.993], [0.105, 0.918, 0.062], [4.395, 5.267, 1.183], [8.356, 10.861, 11.002], [10.291, 1.092, 9.041], [2.932, 1.217, 4.253], [4.221, 8.216, 1.516], [1.008, 5.462, 2.876], [9.894, 6.214, 7.524], [4.483, 7.874, 9.01], [10.859, 8.549, 11.137], [1.425, 7.937, 1.494], [0.51, 4.264, 7.733], [1.98, 4.532, 0.545], [2.438, 6.347, 8.118], [1.405, 1.357, 2.473], [5.072, 11.19, 1.507]], "Si": [[3.025, 7.274, 9.249], [5.375, 8.034, 5.951], [6.832, 2.678, 7.713], [7.376, 9.701, 7.3], [4.549, 6.696, 2.141], [3.3, 5.072, 11.126], [2.315, 5.323, 3.766], [6.921, 10.805, 10.335], [11.214, 7.687, 1.156], [0.592, 4.892, 1.387], [1.883, 0.056, 3.651], [1.976, 2.423, 3.703], [8.056, 0.874, 5.519], [1.321, 2.843, 7.836], [2.531, 10.136, 9.902], [9.229, 2.33, 9.26], [10.28, 4.608, 7.49], [9.704, 7.41, 3.933], [6.749, 8.14, 3.314], [0.361, 0.978, 9.828], [9.914, 7.777, 7.043], [5.678, 1.188, 0.861]]}}, "run_times": ["melt and quench on the learned potential PET-MAD-S 1.6, 6 runs (101 atoms): 3,307 to 7,865 s each on 4 vCPUs (AMD EPYC, Intel Xeon).", "r²SCAN+rVV10 relaxation in VASP, 6 runs (101 atoms): 282 to 441 s each on 16 vCPUs (AMD EPYC).", "r²SCAN response to a field in VASP, 4 runs (101 atoms): 672 to 933 s each on 16 vCPUs (AMD EPYC, Intel Xeon).", "r²SCAN response to a field in VASP (again, by damped steps, as the Born charges had missed their sum rule), 3 runs (101 atoms): 926 to 2,044 s each on 16 vCPUs (AMD EPYC, Intel Xeon).", "r²SCAN+rVV10 force constants in VASP, 4 runs (101 atoms): 459 to 952 s each on 16 vCPUs (AMD EPYC).", "r²SCAN+rVV10 elastic constants in VASP, 6 runs (101 atoms): 678 to 1,161 s each on 16 vCPUs (AMD EPYC, Intel Xeon).", "HSE06 levels in VASP, 4 runs (101 atoms): 104 to 144 s each on 16 vCPUs (AMD EPYC, Intel Xeon).", "r²SCAN optical spectrum in VASP, 4 runs (101 atoms): 333 to 418 s each on 16 vCPUs (AMD EPYC, Intel Xeon)."]}